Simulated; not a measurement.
{"formula": "AgCu2GeSe4", "space_group": "I-42m", "property": "optical response and colour of a metal", "method": {"name": "r²SCAN", "program": "dft", "known_error": "In our tests on 21 metals, its reflectance near 633 nm missed the measured one by 4 percentage points in the median, but by 19 to 28 in copper, TiN and AuAl₂, and in an earlier test by 38 in VN."}, "notes": ["The spectrum is that of independent particles, without local fields or spin–orbit coupling. The free electrons' damping isn't calculated, but taken as 0.1 eV. The transitions between bands are smeared by 0.1 eV, and their lifetimes, which would smooth peaks and dips, are left out.", "A reflectance is a flat surface's at normal incidence, and the colour is that of its mirror reflection in daylight. They and ε are means over polarisations. The film is free-standing and has that mean ε, and the sunlight is AM1.5G. The sphere is far smaller than the wavelength, and a value for a range is a mean over photon energy.", "r²SCAN puts the filled d bands of Cu too high, so any transitions from them begin too low, in a true metal by some tenths of an eV.", "The lowest plasmon is taken as the first energy at which ε₁ rises through zero with an ε₂ under 2, or under 5 if that zero is sharp. The strongest peak of energy loss can lie far higher. Over 8 eV ε₁ often grazes zero, so the plasmon can be many eV wide, and another zero could have counted. Its energy hasn't been tested against measurement."], "structure": {"cell": {"a": 5.759, "c": 10.844}, "sites": [["Ag", "2a", 0, 0, 0], ["Cu", "4d", 0, 0.5, 0.25], ["Ge", "2b", 0, 0, 0.5], ["Se", "8i", 0.2343, 0.2343, 0.366]], "relaxed_in": "r²SCAN", "starting_structure": "a calculated one from the Alexandria database"}, "values": {"unscreened_plasma_energy_of_free_electrons_eV": 2.56, "least_unscreened_plasma_energy_over_polarisations_eV": 2.5, "polarisation_of_plasmon_and_onset": "none, as they are those of the mean ε", "lowest_plasmon_eV": 16.17, "interband_onset_eV": null, "reflectance_percent": {"450 nm": 22, "550 nm": 22, "633 nm": 25, "650 nm": 25}, "permittivity_at_633_nm": {"ε1": 5.9, "ε2": 4.7}, "interband_ε2": {"0.5 eV": 20, "0.75 eV": 9.2, "1 eV": 5.1, "1.25 eV": 2.7, "1.5 eV": 1.2, "2 eV": 4.8, "3 eV": 4.6, "5 eV": 7.0}, "colour_CIELAB": {"L*": 55, "a*": 3, "b*": 1, "C*": 3}, "sunlight_absorbed_by_an_opaque_piece_percent": 70, "daylight_through_a_10_nm_film_percent": 63, "width_of_hyperbolic_range_eV": 0.0, "absorption_of_a_small_sphere_in_water_um2_per_um3": {"400 to 700 nm": 10, "700 to 1350 nm": 13}, "mean_interband_ε2_from_800_to_2500_nm": 6.4}, "ground_state": {"method": "r²SCAN", "program": "dft", "energy_above_hull_meV_per_atom": 9, "magnetic_order": "none"}, "notes_on_the_results": {"notes": ["The free electrons' plasma energy is 2.56 eV (2.6 across c and 2.5 along c). The mean ε₁ first rises through zero at 1.28 eV, but with an ε₂ of 2.7 that is too damped to count as a plasmon. With such a loss a zero counts only if its width is under a fifth of its energy, and this one's width is 0.37 eV. The lowest zero that is sharp, or has little loss, is the plasmon at 16.17 eV.", "Up to 8 eV, the mean ε₂ of the transitions between bands has local peaks of 4.9 at 2.0 eV, 8.5 at 4.4 eV and 7.7 at 7.1 eV. It is already over 1 at 0.3 eV, the lowest energy that is looked at, so no onset is given. A clear window, in which it stays under 1 just above the plasmon, is looked for only where the plasmon lies under 5 eV.", "Between 0.5 and 5 eV, a small sphere of it in water absorbs with its most prominent peak at 1.16 eV, where its cross-section for each volume is 25 μm² per μm³ and ε is −1.5 + 3.7i. By 5 eV that cross-section has risen further, to 38. The sphere's plasmon needs ε₁ near −3.5 and a small ε₂.", "From 7.60 eV to 7.73 eV, ε₁ is negative for one polarisation and positive for another, and that is the widest of several such stretches. But to count as hyperbolic it has to be larger in size than ε₂ in both, and no such range is 0.05 eV wide. Within that stretch it comes nearest at 7.68 eV, where ε is 0.21 + 6.1i across c and −1.8 + 6.3i along c."]}, "run_times": {"this_property": ["r²SCAN single point with independent-particle optics (8 atoms, 392 k-points, 196-point k-mesh for the optics, 119 bands, k·p interpolation between the k-points): 92 s on 4 vCPUs (AMD EPYC)."]}}